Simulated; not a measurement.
{"material": "amorphous SiO₂/largely crystalline HfO₂ with an oxide layer of 50% Sn and 50% Ti, at 10.9×10¹⁴ cations/cm²", "family": "thinner and thicker dipole layers between amorphous silica and largely crystalline hafnia", "design": {"dopant": "Ti", "codopant": "Sn", "share": 50, "cations": 12}, "added_cations_1e14_per_cm2": {"Sn": 5.44, "Ti": 5.44}, "method": "Learned potentials made this structure. NEP89 quenched the two films, and PET-MAD relaxed them, and then, with every mass set to 25 u, melted the middle of the stack at 5000 K, held it at 3200 K for 4.5 ps, cooled it to 1400 K in 9 ps and then to 100 K, and relaxed it. r²SCAN at 500 eV (PAW, Γ point, dipole correction) then relaxed it for up to 12 steps, towards 0.12 eV/Å. Atoms tagged 0 stayed where the potentials put them, and those tagged 2 moved as one body. The undoped stacks' and crystalline oxides' values were calculated beforehand in the DFT code, with the same PAW files. A threshold shift is the vacuum step of a blank, which is the same stack with a layer of HfO₂, less this stack's. The blank's layer has as many cations as this one. What HSE06 adds to the blank is taken from a blank with eight. No cell was tested for whether bonds still join the silica to the hafnia.", "check_against_measurements": "At this dose the method failed its check. With La, Al and Y, mean shifts from the blank were 0.37 V off, where predicting no shift gives 0.29, though the three came out in the measured order. From the stack with no layer, which wasn't the check's zero, they were 0.20 V off. The measured values were interpolated or scaled from other doses, and the other elements and quantities are unchecked at this one. No measured shift was compared for Sn. Measured with Ti alone, in other stacks: about +0.25 V for 1 nm of its oxide (Maeng et al., Applied Physics Letters 96, 082905, 2010).", "limits": "There is no silicon channel, gate metal or fixed charge, and the layer was put at the interface by hand. The potentials have no explicit long-range electrostatics. PET-MAD's energies favour large dipoles more than r²SCAN's do, so it probably exaggerates differences between layers. The slab's free faces can set its gap. The melt's height is fixed by an assumed volume for each oxide, which the added thickness mostly repeats.", "note": "This is one small glass. Its step scatters from glass to glass by 0.6 to 1.2 V, depending on the layer, so only the mean of many is a prediction. A state's shares are as the DFT code divides it among the atoms, and another division would give other shares.", "zero_of_the_shifts": "The blank only adds HfO₂ to HfO₂, which should shift nothing, yet its vacuum step lies 0.41 ± 0.05 V from that of the stack with no layer, for an unknown cause. So the zero of these shifts is unsure by about that much, and those from the blank were mostly more negative than the measured ones. This layer's mean shift is negative from the blank and positive from the stack with no layer, so the calculation doesn't show which way it moves a threshold.", "threshold_shift_of_all_cells_V": {"mean": -0.137, "standard_error": 0.065, "cells": 120, "mean_from_the_stack_with_no_layer": 0.294}, "r2SCAN": {"vacuum_step_hafnia_less_silica_eV": -2.446, "slab_gap_eV": 2.873, "highest_filled_state_shares": {"Si": 0.04, "O": 0.96, "Hf": 0.0, "Sn": 0.0, "Ti": 0.0}, "lowest_empty_state_shares": {"Si": 0.0, "O": 0.2, "Hf": 0.02, "Sn": 0.03, "Ti": 0.74}, "threshold_shift_V": 0.623, "largest_force_left_eV_per_angstrom": 0.108, "dopants": {"Sn": {"effective_coordination_number": 4.79, "oxygen_bond_angstrom": 2.013, "share_of_its_oxygens_on_Si": 0.35, "share_of_its_oxygens_on_Hf": 0.46}, "Ti": {"effective_coordination_number": 4.48, "oxygen_bond_angstrom": 1.888, "share_of_its_oxygens_on_Si": 0.19, "share_of_its_oxygens_on_Hf": 0.58}}, "Si_O_Si_bridges": 41, "oxygens_on_one_Si": 14, "O_O_bonds": 0}, "structure_from_the_learned_potentials": {"cell_angstrom": [10.5, 10.5, 30.0], "elements": "Si Si Si O O O O O Si O O O O O O O O O Si O Si O O O Si O O O O O Si O Si O O Si Si O Si Si Si O O O Si O O O Si O O Si O Si Si O O O O O O O O Si O O O Si Si O Si Si Hf O O Hf Hf O Hf O O O O O O Hf O Hf O Hf Hf O O Hf Hf O O O O Hf O O Hf O O O O Hf Hf Hf O Hf O O O O O Hf O O O O O Hf O Hf Hf O Hf O O O Hf O Hf O O O O O Hf O O O Sn O O O O O O Ti Sn Ti Sn O Ti O O Sn O O O Ti O O O O O O O Sn O Ti O Sn O O O Ti", "tags": "101000110010010110110100101010110101100011110110011011010001100101011000122122212221121222221212122211121121112211112121112121221111222221211121111111111111111111111111111111111111", "positions_angstrom": [[5.964, 7.02, 10.916], [5.356, 6.507, 5.691], [5.48, 1.767, 9.034], [4.18, 5.397, 5.53], [1.628, 4.806, 5.458], [1.114, 8.47, 7.625], [4.897, 3.001, 9.878], [9.554, 5.269, 16.73], [8.049, 5.33, 5.902], [6.78, 2.412, 8.355], [1.858, 10.036, 12.29], [6.089, 2.103, 5.839], [2.906, 4.525, 7.754], [8.022, 1.444, 15.136], [0.042, 10.028, 5.826], [0.312, 4.614, 11.909], [7.272, 7.644, 11.615], [6.75, 5.894, 5.097], [2.756, 5.627, 8.968], [7.996, 1.726, 12.373], [1.043, 8.726, 6.032], [5.541, 7.934, 9.621], [2.514, 9.02, 5.473], [9.442, 9.755, 8.159], [0.441, 1.795, 9.337], [4.476, 9.098, 7.377], [4.748, 7.045, 12.03], [7.927, 3.803, 6.411], [0.824, 9.022, 10.127], [8.487, 1.21, 6.608], [0.284, 4.698, 10.304], [3.474, 9.625, 10.392], [0.017, 8.71, 8.782], [3.702, 3.397, 14.247], [3.513, 2.834, 5.817], [1.952, 10.025, 10.672], [0.892, 0.304, 13.332], [0.571, 7.324, 5.372], [4.574, 1.642, 6.19], [4.758, 7.742, 8.211], [7.899, 2.488, 13.803], [9.522, 1.452, 10.087], [5.118, 4.111, 12.202], [8.784, 3.806, 13.954], [0.358, 5.767, 5.811], [0.8, 3.324, 9.61], [1.664, 0.959, 9.99], [5.62, 6.753, 7.273], [9.351, 6.058, 8.337], [1.323, 5.815, 9.703], [9.323, 5.005, 9.585], [4.083, 9.208, 5.796], [3.639, 5.155, 10.221], [4.844, 2.928, 13.238], [9.804, 0.37, 7.03], [9.572, 7.457, 9.093], [4.896, 7.964, 5.072], [0.142, 5.61, 7.432], [4.504, 1.344, 7.795], [5.893, 0.568, 10.036], [6.175, 5.496, 10.359], [0.369, 1.413, 7.735], [4.37, 0.25, 5.372], [4.99, 4.41, 10.636], [9.456, 5.36, 5.076], [6.283, 2.758, 14.068], [3.315, 7.041, 8.377], [4.709, 7.79, 13.49], [9.214, 0.937, 11.597], [8.207, 6.273, 7.223], [3.06, 4.377, 6.13], [7.349, 2.369, 6.819], [6.456, 7.62, 19.53], [9.871, 5.206, 24.872], [6.374, 8.012, 24.928], [8.14, 10.219, 20.82], [1.124, 9.164, 24.497], [9.873, 10.455, 24.873], [8.122, 3.913, 24.501], [2.852, 8.987, 20.527], [1.123, 7.694, 23.106], [1.121, 5.169, 22.914], [2.872, 5.206, 24.868], [9.855, 3.834, 21.1], [6.676, 3.862, 16.577], [2.873, 1.33, 23.398], [10.22, 0.587, 16.866], [8.125, 9.162, 24.501], [6.37, 2.763, 24.929], [6.372, 1.326, 23.403], [1.122, 3.914, 24.496], [8.12, 2.442, 23.115], [4.837, 3.38, 19.26], [2.874, 6.58, 23.398], [8.122, 4.955, 20.858], [4.631, 10.419, 22.915], [6.412, 6.342, 21.186], [2.874, 8.016, 24.924], [4.628, 5.17, 22.916], [4.623, 3.913, 24.498], [2.365, 6.397, 17.21], [2.709, 3.821, 20.527], [1.189, 10.319, 20.807], [8.123, 7.693, 23.112], [0.566, 3.957, 18.845], [7.804, 9.042, 14.165], [8.122, 5.166, 22.918], [2.932, 7.547, 19.025], [1.001, 4.86, 16.916], [4.403, 10.388, 17.377], [4.625, 7.694, 23.11], [9.87, 1.327, 23.401], [5.013, 8.989, 18.95], [9.946, 1.025, 21.297], [9.458, 6.821, 13.221], [8.283, 6.271, 19.293], [8.122, 10.417, 22.918], [2.872, 2.482, 18.998], [6.372, 5.204, 24.875], [1.102, 1.332, 19.349], [6.626, 6.803, 17.404], [6.374, 1.454, 17.874], [1.121, 10.419, 22.914], [2.611, 2.396, 15.525], [9.876, 8.015, 24.924], [4.568, 10.173, 20.758], [4.626, 9.164, 24.499], [1.12, 2.442, 23.107], [1.088, 5.12, 20.745], [6.279, 1.124, 21.069], [6.436, 3.797, 21.033], [9.837, 6.393, 21.263], [6.374, 6.577, 23.402], [4.623, 2.444, 23.109], [9.872, 6.578, 23.4], [6.373, 10.454, 24.877], [2.874, 10.456, 24.867], [6.369, 9.083, 21.041], [2.871, 2.766, 24.922], [2.862, 6.215, 21.253], [4.569, 4.909, 20.737], [2.873, 0.953, 21.327], [9.873, 2.765, 24.926], [8.258, 8.732, 19.401], [7.816, 5.162, 17.554], [2.502, 0.878, 17.164], [5.108, 9.341, 13.125], [9.958, 8.998, 21.191], [2.607, 3.511, 17.295], [1.024, 6.676, 19.407], [1.769, 0.967, 14.476], [6.34, 2.156, 16.226], [10.327, 5.07, 13.778], [9.876, 7.799, 19.838], [9.11, 10.151, 15.481], [8.265, 1.259, 19.492], [8.61, 8.32, 12.676], [8.951, 9.849, 11.613], [3.295, 7.783, 14.333], [6.816, 8.081, 15.792], [8.464, 8.741, 16.67], [4.595, 6.39, 19.329], [4.58, 1.644, 16.047], [1.116, 10.088, 17.396], [5.648, 9.592, 16.146], [0.853, 8.821, 16.09], [2.971, 8.863, 17.424], [4.426, 1.557, 12.522], [8.013, 3.693, 19.069], [0.02, 1.388, 12.486], [0.995, 6.212, 15.059], [9.88, 2.432, 19.65], [10.287, 9.773, 13.932], [2.087, 7.535, 15.701], [5.804, 7.068, 14.455], [4.84, 10.429, 11.55], [4.187, 0.908, 19.177], [0.967, 3.72, 15.226], [0.655, 9.182, 19.018], [6.462, 2.406, 19.626]]}, "structure_after_r2SCAN": {"cell_angstrom": [10.5, 10.5, 30.0], "elements": "Si Si Si O O O O O Si O O O O O O O O O Si O Si O O O Si O O O O O Si O Si O O Si Si O Si Si Si O O O Si O O O Si O O Si O Si Si O O O O O O O O Si O O O Si Si O Si Si Hf O O Hf Hf O Hf O O O O O O Hf O Hf O Hf Hf O O Hf Hf O O O O Hf O O Hf O O O O Hf Hf Hf O Hf O O O O O Hf O O O O O Hf O Hf Hf O Hf O O O Hf O Hf O O O O O Hf O O O Sn O O O O O O Ti Sn Ti Sn O Ti O O Sn O O O Ti O O O O O O O Sn O Ti O Sn O O O Ti", "tags": "101000110010010110110100101010110101100011110110011011010001100101011000122122212221121222221212122211121121112211112121112121221111222221211121111111111111111111111111111111111111", "positions_angstrom": [[5.939, 7.007, 10.868], [5.356, 6.507, 5.691], [5.478, 1.773, 9.02], [4.18, 5.397, 5.53], [1.628, 4.806, 5.458], [1.114, 8.47, 7.625], [4.874, 3.001, 9.85], [9.423, 5.317, 16.433], [8.049, 5.33, 5.902], [6.78, 2.412, 8.355], [1.833, 10.048, 12.264], [6.089, 2.103, 5.839], [2.906, 4.525, 7.754], [7.932, 1.472, 15.008], [0.042, 10.028, 5.826], [0.292, 4.622, 11.888], [7.248, 7.61, 11.581], [6.75, 5.894, 5.097], [2.738, 5.631, 8.955], [7.899, 1.73, 12.254], [1.043, 8.726, 6.032], [5.547, 7.963, 9.606], [2.514, 9.02, 5.473], [9.442, 9.755, 8.159], [0.427, 1.821, 9.317], [4.476, 9.098, 7.377], [4.701, 7.038, 11.95], [7.927, 3.803, 6.411], [0.803, 9.01, 10.138], [8.487, 1.21, 6.608], [0.279, 4.71, 10.282], [3.445, 9.628, 10.349], [0.017, 8.71, 8.782], [3.583, 3.421, 14.153], [3.513, 2.834, 5.817], [1.928, 10.029, 10.646], [0.813, 0.303, 13.248], [0.571, 7.324, 5.372], [4.574, 1.642, 6.19], [4.758, 7.742, 8.211], [7.788, 2.501, 13.673], [9.477, 1.51, 10.019], [5.089, 4.13, 12.159], [8.636, 3.836, 13.824], [0.358, 5.767, 5.811], [0.812, 3.34, 9.6], [1.616, 0.967, 10.001], [5.62, 6.753, 7.273], [9.351, 6.058, 8.337], [1.308, 5.839, 9.696], [9.312, 5.0, 9.578], [4.083, 9.208, 5.796], [3.601, 5.148, 10.217], [4.727, 2.936, 13.148], [9.804, 0.37, 7.03], [9.57, 7.455, 9.094], [4.896, 7.964, 5.072], [0.142, 5.61, 7.432], [4.504, 1.344, 7.795], [5.901, 0.581, 10.03], [6.148, 5.493, 10.297], [0.369, 1.413, 7.735], [4.37, 0.25, 5.372], [4.962, 4.414, 10.589], [9.456, 5.36, 5.076], [6.164, 2.711, 13.968], [3.315, 7.041, 8.377], [4.653, 7.798, 13.391], [9.14, 0.953, 11.5], [8.207, 6.273, 7.223], [3.06, 4.377, 6.13], [7.349, 2.369, 6.819], [6.36, 7.619, 19.322], [9.761, 5.242, 24.649], [6.264, 8.049, 24.705], [8.026, 10.248, 20.614], [1.014, 9.2, 24.274], [9.763, 10.492, 24.65], [8.012, 3.95, 24.278], [2.713, 9.047, 20.317], [1.013, 7.73, 22.883], [1.011, 5.206, 22.691], [2.762, 5.243, 24.645], [9.737, 3.863, 20.948], [6.548, 3.896, 16.417], [2.763, 1.367, 23.175], [10.147, 0.654, 16.664], [8.015, 9.199, 24.278], [6.26, 2.8, 24.706], [6.262, 1.363, 23.18], [1.012, 3.95, 24.273], [8.01, 2.479, 22.892], [4.733, 3.391, 19.074], [2.764, 6.617, 23.175], [8.008, 4.977, 20.648], [4.521, 10.456, 22.692], [6.319, 6.362, 20.981], [2.764, 8.053, 24.7], [4.518, 5.207, 22.693], [4.513, 3.95, 24.276], [2.29, 6.408, 17.102], [2.574, 3.878, 20.285], [1.071, 10.399, 20.588], [8.013, 7.73, 22.889], [0.295, 4.168, 18.675], [7.73, 9.072, 14.027], [8.012, 5.203, 22.695], [2.902, 7.554, 18.848], [0.891, 4.912, 16.761], [4.29, 10.379, 17.193], [4.515, 7.731, 22.887], [9.76, 1.364, 23.178], [4.845, 8.928, 18.769], [9.823, 1.075, 21.084], [9.4, 6.832, 13.201], [8.159, 6.269, 19.068], [8.012, 10.454, 22.696], [2.833, 2.44, 18.852], [6.262, 5.24, 24.652], [0.98, 1.488, 19.197], [6.54, 6.846, 17.214], [6.305, 1.473, 17.7], [1.011, 10.456, 22.691], [2.481, 2.422, 15.414], [9.766, 8.052, 24.701], [4.462, 10.164, 20.56], [4.516, 9.2, 24.276], [1.01, 2.479, 22.884], [0.956, 5.186, 20.515], [6.186, 1.137, 20.878], [6.34, 3.802, 20.83], [9.707, 6.433, 21.045], [6.264, 6.614, 23.179], [4.513, 2.481, 22.886], [9.762, 6.615, 23.177], [6.263, 10.49, 24.654], [2.764, 10.493, 24.644], [6.256, 9.1, 20.823], [2.761, 2.803, 24.699], [2.77, 6.268, 21.005], [4.453, 4.91, 20.526], [2.776, 1.029, 21.081], [9.763, 2.802, 24.703], [8.156, 8.747, 19.236], [7.721, 5.194, 17.334], [2.405, 0.898, 17.071], [5.074, 9.343, 13.047], [9.867, 9.049, 21.021], [2.402, 3.511, 17.198], [0.92, 6.811, 19.24], [1.644, 0.954, 14.437], [6.222, 2.186, 16.063], [10.218, 5.068, 13.718], [9.788, 7.868, 19.664], [9.008, 10.201, 15.321], [8.162, 1.294, 19.312], [8.588, 8.329, 12.569], [8.882, 9.867, 11.498], [3.23, 7.802, 14.218], [6.746, 8.14, 15.626], [8.328, 8.869, 16.567], [4.538, 6.355, 19.112], [4.45, 1.669, 15.942], [1.007, 10.097, 17.182], [5.544, 9.626, 15.966], [0.728, 8.8, 15.934], [2.852, 8.87, 17.23], [4.281, 1.571, 12.44], [7.906, 3.707, 18.859], [-0.065, 1.39, 12.421], [0.973, 6.213, 14.953], [9.749, 2.516, 19.454], [10.203, 9.754, 13.808], [2.034, 7.554, 15.584], [5.73, 7.065, 14.361], [4.799, 10.449, 11.494], [4.177, 0.899, 18.992], [0.822, 3.731, 15.095], [0.481, 9.332, 18.828], [6.372, 2.412, 19.432]]}, "run_times": ["melt and quench of 2 cells with the learned potential PET-MAD, 64 runs (180 atoms): 2,502 to 6,397 s each on 4 vCPUs (AMD EPYC, Intel Xeon).", "r²SCAN relaxation, 127 runs (180 atoms): 124 to 801 s each on 16 vCPUs (AMD EPYC, Intel Xeon).", "HSE06 single point, 4 runs (180 atoms): 538 to 1,555 s each on 16 vCPUs (AMD EPYC, Intel Xeon)."]}